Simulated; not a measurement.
{"formula": "Ca2InNbO6", "space_group": "P2_1/c", "property": "surface energy and band edges", "of": {"face": "(0 1 0)", "termination": "O, with O at 0.13 Å and Ca at 0.90 Å beneath it as cut"}, "method": {"name": "r²SCAN on a slab, with HSE06 for the band edges that are marked so", "program": "dft", "known_error": "In our tests on ten faces, ionisation energies were on average 0.4 eV off in HSE06 and 0.8 in r²SCAN, and up to 1.1 and 1.7 too low (MgO), and seven faces' affinities 0.3 and 0.4 eV off on average, and up to 0.9 and 1.2; the surface energy is untested."}, "notes": ["The band edges are the crystal's own, and leave out the face's states in the gap.", "The cut breaks 13.8 Ca–O (2.41 to 2.65 Å), 4.6 In–O (2.15 Å) and 4.6 Nb–O (2.00 Å) bonds per nm², for the two new faces together.", "The slab is bare and stoichiometric. A learned potential (PET-OMat) chose its cut and starting positions, from which r²SCAN relaxed it, with its middle held. A reconstruction may have been missed.", "The remaining notes are on the crystal's structure and ground state.", "In a wide-gap oxide of Ti, V, Nb, Ta, Mo or W, the gap in r²SCAN is typically 0 to 15% below the measured edge of absorption, by our tests."], "structure": {"cell": {"a": 5.512, "b": 5.722, "c": 9.634, "beta": 124.74}, "sites": [["Ca", "4e", 0.2327, 0.0552, 0.7473], ["In", "2a", 0, 0, 0], ["Nb", "2d", 0.5, 0, 0.5], ["O", "4e", 0.1564, 0.1897, 0.4486], ["O", "4e", 0.2547, 0.7123, 0.4403], ["O", "4e", 0.3669, 0.0407, 0.2609]], "relaxed_in": "r²SCAN", "starting_structure": "a calculated one from the Open Quantum Materials Database", "slab": {"atoms": 60, "thickness_A": 17.2, "surface_cell": {"a": 5.51, "b": 7.92, "gamma": 90.2}}}, "values": {"surface_energy_J_per_m2": 1.33, "ionisation_energy_eV": 7.09, "electron_affinity_eV": 3.05, "ionisation_energy_hse06_eV": 7.81, "electron_affinity_hse06_eV": 2.73, "gap_at_face_eV": 3.0, "filled_surface_states_above_valence_top_eV": 0.94, "empty_surface_states_below_conduction_bottom_eV": 0.1, "tensile_surface_stress_averaged_over_directions_N_per_m": 0.4, "outer_atoms_move_out_from_slab_middle_A": {"O": -0.26}}, "ground_state": {"method": "r²SCAN", "program": "dft", "energy_above_hull_meV_per_atom": 0, "magnetic_order": "none"}, "notes_on_the_results": {"notes": ["Another cut of this face gives 1.41 J/m²."]}, "run_times": {"this_property": ["The learned potential PET-OMat, first guess at the structure, which DFT may not use (20 atoms): 8 s on 4 vCPUs (AMD EPYC).", "The learned potential PET-OMat, screening and relaxations of candidate slabs, 3 runs (at most 128 atoms): from 2.2 min (1 face) to 14 min (14 faces) on 16 vCPUs (AMD EPYC), summing to 20 min.", "r²SCAN relaxation in a fixed cell, 8 runs (9 k-points, cell with vacuum): from 20 s (40 atoms, 8 steps) to 93 s (60 atoms, 6 steps) on 16 vCPUs, summing to 5.3 min.", "r²SCAN single point, 10 runs (cell with vacuum): from 10 s (40 atoms, 9 k-points) to 70 s (60 atoms, 16 k-points) on 16 vCPUs (Intel Xeon), summing to 6.2 min.", "r²SCAN single point, 6 runs: from 20 s (20 atoms, 60 k-points) to 57 s (40 atoms, 6 k-points, cell with vacuum) on 4 vCPUs (Intel Xeon), summing to 3.8 min.", "r²SCAN single point with band energies, 4 runs (60 atoms, cell with vacuum): from 72 s (12 k-points, bands at 29 k-points) to 2.5 min (16 k-points, bands at 38 k-points) on 16 vCPUs (Intel Xeon), summing to 7.5 min.", "r²SCAN single point with band energies, 2 runs (20 atoms, bands at 1 k-point): 12 s (24 k-points) and 15 s (36 k-points) on 4 vCPUs (Intel Xeon).", "HSE06 single point with band energies (20 atoms, 24 k-points, bands at 5 k-points): 51 s on 16 vCPUs (Intel Xeon).", "HSE06 single point, 4 runs (40 atoms, cell with vacuum): from 49 s (6 k-points) to 1.9 min (9 k-points) on 16 vCPUs (Intel Xeon), summing to 5.5 min.", "Together these used 12 vCPU-hours.", "These runs were for 4 cuts of its faces together."]}}